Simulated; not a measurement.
{"formula": "Cs2NaAmF6", "space_group": "Fm-3m", "property": "orbital make-up of the electronic states", "method": {"name": "r²SCAN, with Löwdin's projections of the states", "program": "our DFT code", "known_error": "In our tests on 61 crystals, our DFT code and VASP agreed within 0.05 eV on a centre and 1 point on a share nine times in ten, but another choice of orbitals often changes a share by 10 to 60% of itself, and typically moves a centre by 0.1 eV, or by 0.3 for an early metal's d and 0.7 for a metal's p."}, "notes": ["Our DFT code projects the states on free atoms' orbitals, made orthogonal by Löwdin's method, and our own script averages over energy, so counts and shares are approximate.", "A shell's centre is the mean energy of the middle 80% of its filled states, over all its element's atoms, and its marks are the means around their 10% and 90% points. Its count includes its share of the bonds, so a formally empty shell has one too.", "What a shell has below the lowest energy that is counted, as in the 2s bands of N, O and F, is left out, so its count can be short.", "Energies are from the valence-band top, and states are counted down to −12 eV, or −17 for Cs 5p. A shell may have gaps between its marks, so its centre is a mean and needn't be a level. Weight in a distant band can pull a mark far out, and the centre too.", "In reality the 5f states of Am are much changed by spin–orbit coupling and by correlation, which are left out, so their figures are only a rough guide.", "The shares of the highest filled and the lowest empty state are means over any states that are degenerate with them. Those within 0.3 eV can differ, since a flatter band nearby can outweigh that state.", "The rest of the states lies in shells that aren't named, such as most elements' outer s, or in no orbital, as between the atoms. Most metals' empty p shells aren't projected on, so their neighbours' counts and shares take in part of that weight.", "The empty d shell of Cs isn't projected on, so the other atoms' shares take in part of that weight.", "The d shell of Am is wide enough to take in part of the neighbours' states, so its weight in the filled states can be too high.", "These states are calculated without spin–orbit coupling, which would split Cs 5p.", "The remaining notes are on the crystal's structure and ground state.", "Nearly all the compounds of Am from which the hull is built are copies of like elements' compounds, so a missing competing phase is likelier than usual.", "A partly filled 5f shell has several states in r²SCAN, and a calculation can end in one that is up to 0.1 eV per atom above the lowest, with another gap and another ranking of the magnetic orders. In our tests against measurement, r²SCAN bound trivalent americium too weakly, by about 0.8 eV for each Am atom, and tetravalent by 0.4. So it can make americium divalent where it really isn't.", "The ground state's moments on americium are the spins alone, without the orbital moments that spin–orbit coupling brings. In trivalent americium, the usual kind, the orbital moment cancels the spin, so americium may really have no moment.", "r²SCAN puts the filled 5f levels of americium too high and the empty ones too low, so the real gap may be much wider than r²SCAN's, as it was by 1.5 to 2 eV in our tests of three dioxides.", "With spin–orbit coupling a gap in r²SCAN is usually too narrow, so it needn't be nearer the real one than the gap without.", "r²SCAN can choose the wrong magnetic order, or give one to a crystal that really has none."], "caution": "The crystal's structure or ground state is in some doubt; see the notes after the results.", "structure": {"cell": {"a": 9.174}, "sites": [["Cs", "8c", 0.25, 0.25, 0.25], ["Na", "4a", 0, 0, 0], ["Am", "4b", 0.5, 0.5, 0.5], ["F", "24e", 0.2519, 0, 0]], "relaxed_in": "r²SCAN", "starting_structure": "a guess, made by putting other elements into another crystal's structure, with its cell estimated from like compounds, by learned potentials and a fit to DFT's volumes"}, "values": {"filled_shells": {"Cs 5p": {"electrons_per_atom": 5.9, "centre_eV": -8.4, "lower_mark_eV": -8.6, "upper_mark_eV": -7.5}, "Am 6d": {"electrons_per_atom": 1.0, "centre_eV": -5.54, "lower_mark_eV": -8.5, "upper_mark_eV": -4.7}, "Am 5f": {"electrons_per_atom": 6.2, "centre_eV": -0.51, "lower_mark_eV": -2.8, "upper_mark_eV": 0.0}, "F 2p": {"electrons_per_atom": 5.7, "centre_eV": -4.64, "lower_mark_eV": -5.5, "upper_mark_eV": -4.2}}, "shares_within_0.3_eV_of_the_valence_band_top_percent": {"Am 5f": 90, "F 2p": 8, "the rest": 1}, "shares_within_0.3_eV_of_the_conduction_band_bottom_percent": {"Am 5f": 91, "F 2p": 8, "the rest": 2}, "shares_of_the_highest_filled_state_percent": {"Am 5f": 89, "F 2p": 9, "the rest": 2}, "shares_of_the_lowest_empty_state_percent": {"Am 5f": 92, "F 2p": 6, "the rest": 2}, "other_spins_edge_below_the_valence_band_top_eV": 4.03, "other_spins_edge_above_the_conduction_band_bottom_eV": 2.58, "top_and_bottom_have_opposite_spins": false}, "ground_state": {"method": "r²SCAN", "program": "our DFT code", "energy_above_hull_meV_per_atom": 13, "magnetic_order": "ferromagnetic", "kind_of_order_is_decided_in_this_method": false}, "notes_on_the_results": {"notes": ["The highest energy at which Cs 5p holds most of the states is −8.10 eV, and the next band begins 2.20 eV above that.", "The remaining notes are on the crystal's structure and ground state.", "The magnetic order is undecided, since the lowest states are too close to rank with confidence.", "A distortion to a lower symmetry strains the crystal by up to 1.1% and shifts atoms by up to 0.04 Å, which is averaged out in the structure that is given."]}, "run_times": {"this_property": ["Our DFT code, r²SCAN single point with density of states (10 atoms, 6×6×6 k-mesh, 11×11×11 k-mesh for the density of states, spin-polarised): 34 s on 16 vCPUs (AMD EPYC)."]}}